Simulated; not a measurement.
{"material": "amorphous Lu₀.₆Ta₀.₄O₁.₁₆N₀.₅ on GaN", "family": "amorphous insulators on GaN and silicon carbide", "design": {"channel": "GaN", "host": "Lu", "guest": "Ta", "share": 0.4, "nitrogen": 0.3}, "what": "one periodic stack of amorphous Lu₀.₆Ta₀.₄O₁.₁₆N₀.₅ and GaN(0001), with two interfaces", "formula": "Ga120Lu24Ta16H18N142O52", "method": "Quenched from the melt with the learned potential PET-MAD, and partly relaxed in r²SCAN with the channel's inner planes held. The barriers use this stack's line-up, HSE06 edges for the channel, and dielectric-dependent PBE0 edges for the vibrating glass. The channel is two mirrored halves, whose backs are capped with hydrogen and face each other across a gap.", "check_against_measurements": {"summary": "Barriers for holes were compared with 18 photoemission values from three groups, mostly of simple oxides on GaN. A change of insulator within one group's values was 0.63 eV off, against 1.03 eV for predicting no change, but among the metal oxides alone it was hardly better than predicting no change. Barriers for electrons failed the same check (1.6 eV off, no better than no change), and oxynitrides, the interface's own dipole and the other properties are unchecked.", "properties": {"barrier for holes": {"bar": "missed, with an error in a change of 0.63 eV, where 0.5 was allowed and predicting no change gives 1.03", "least_change_taken_as_resolved": "0.65 eV"}}, "failed": {"barrier for electrons": "an error in a change of 1.63 eV, against a bar of 0.50 and 1.60 for predicting no change"}}, "known_limit": "Against 12 measured cases on GaN and SiC, ten of this method's conduction edges were within about 0.8 eV, as often high as low. MgO's was about 3 eV too low, and that of an oxide of Al and Ti 1.5 eV too high. So a change in the barrier for electrons between insulators was no better than predicting none.", "caveats": ["By our own rule, a cell is partly crystallised if its cations' strongest Bragg peak is over half a perfect crystal's. Glassy ones have 0.15 to 0.4 of it, and some lie between.", "The hybrid's gaps of these glasses can miss those of real films by about 2 eV either way. Silica's is 9.9 eV against a measured 8.9 (Afanas'ev and Stesmans, 2000), and MgO's barriers on GaN are 2.3 eV for holes and 0.1 for electrons, against a measured 1.2 and 2.8 (Supardan and colleagues, 2019)."], "quench_ps": 14.1, "partly_crystallised": false, "strongest_bragg_peak_of_the_cations": 0.406, "barriers_ev": {"electrons": 0.352, "holes": 0.603}, "r2scan_gap_at_one_k_point_ev": 2.147, "largest_force_left_ev_angstrom": 0.095, "structure_from_learned_potential": {"lattice_angstrom": [[9.567, 5.524, 0.0], [-9.567, 5.524, 0.0], [0.0, 0.0, 45.267]], "sites_fractional": [["Ga", 0.0021, 0.4923, 0.6221], ["Ga", 0.1786, 0.8329, 0.6201], ["Ga", 0.0094, 0.9977, 0.6202], ["Ga", 0.1754, 0.327, 0.6173], ["Ga", 0.3371, 0.6612, 0.6212], ["Ga", 0.3414, 0.1627, 0.6204], ["Ga", 0.5046, 0.4941, 0.6202], ["Ga", 0.6704, 0.8293, 0.6203], ["Ga", 0.5077, 0.9946, 0.6202], ["Ga", 0.6686, 0.3308, 0.6188], ["Ga", 0.8412, 0.6636, 0.6186], ["Ga", 0.8393, 0.1616, 0.6192], ["N", 0.1686, 0.6598, 0.6071], ["N", 0.3431, 0.9991, 0.6051], ["N", 0.1741, 0.1606, 0.6047], ["N", 0.3404, 0.498, 0.6056], ["N", 0.503, 0.827, 0.6054], ["N", 0.5029, 0.3295, 0.605], ["N", 0.6714, 0.6629, 0.6061], ["N", 0.8394, 0.9946, 0.606], ["N", 0.6722, 0.1639, 0.606], ["N", 0.839, 0.4951, 0.6059], ["N", 0.0088, 0.8316, 0.6058], ["N", 0.0066, 0.3294, 0.6059], ["Ga", 0.1668, 0.6655, 0.5633], ["Ga", 0.3346, 0.0002, 0.5625], ["Ga", 0.1677, 0.1653, 0.562], ["Ga", 0.3349, 0.5007, 0.5624], ["Ga", 0.5001, 0.8325, 0.5626], ["Ga", 0.4998, 0.3327, 0.5622], ["Ga", 0.6669, 0.6661, 0.5627], ["Ga", 0.834, 0.999, 0.5626], ["Ga", 0.6668, 0.1659, 0.5626], ["Ga", 0.8344, 0.4992, 0.5625], ["Ga", 0.0016, 0.8336, 0.5626], ["Ga", 0.0006, 0.3333, 0.5626], ["N", 0.0, 0.5, 0.5483], ["N", 0.1667, 0.8333, 0.5483], ["N", 0.0, 0.0, 0.5483], ["N", 0.1667, 0.3333, 0.5483], ["N", 0.3333, 0.6667, 0.5483], ["N", 0.3333, 0.1667, 0.5483], ["N", 0.5, 0.5, 0.5483], ["N", 0.6667, 0.8333, 0.5483], ["N", 0.5, 0.0, 0.5483], ["N", 0.6667, 0.3333, 0.5483], ["N", 0.8333, 0.6667, 0.5483], ["N", 0.8333, 0.1667, 0.5483], ["Ga", 0.0, 0.5, 0.5051], ["Ga", 0.1667, 0.8333, 0.5051], ["Ga", 0.0, 0.0, 0.5051], ["Ga", 0.1667, 0.3333, 0.5051], ["Ga", 0.3333, 0.6667, 0.5051], ["Ga", 0.3333, 0.1667, 0.5051], ["Ga", 0.5, 0.5, 0.5051], ["Ga", 0.6667, 0.8333, 0.5051], ["Ga", 0.5, 0.0, 0.5051], ["Ga", 0.6667, 0.3333, 0.5051], ["Ga", 0.8333, 0.6667, 0.5051], ["Ga", 0.8333, 0.1667, 0.5051], ["N", 0.1667, 0.6667, 0.4909], ["N", 0.3333, 1.0, 0.4909], ["N", 0.1667, 0.1667, 0.4909], ["N", 0.3333, 0.5, 0.4909], ["N", 0.5, 0.8333, 0.4909], ["N", 0.5, 0.3333, 0.4909], ["N", 0.6667, 0.6667, 0.4909], ["N", 0.8333, 1.0, 0.4909], ["N", 0.6667, 0.1667, 0.4909], ["N", 0.8333, 0.5, 0.4909], ["N", 0.0, 0.8333, 0.4909], ["N", 1.0, 0.3333, 0.4909], ["Ga", 0.1667, 0.6667, 0.4477], ["Ga", 0.3333, 1.0, 0.4477], ["Ga", 0.1667, 0.1667, 0.4477], ["Ga", 0.3333, 0.5, 0.4477], ["Ga", 0.5, 0.8333, 0.4477], ["Ga", 0.5, 0.3333, 0.4477], ["Ga", 0.6667, 0.6667, 0.4477], ["Ga", 0.8333, 1.0, 0.4477], ["Ga", 0.6667, 0.1667, 0.4477], ["Ga", 0.8333, 0.5, 0.4477], ["Ga", 0.0, 0.8333, 0.4477], ["Ga", 1.0, 0.3333, 0.4477], ["N", 0.0, 0.5, 0.4336], ["N", 0.1667, 0.8333, 0.4336], ["N", 0.0, 0.0, 0.4336], ["N", 0.1667, 0.3333, 0.4336], ["N", 0.3333, 0.6667, 0.4336], ["N", 0.3333, 0.1667, 0.4336], ["N", 0.5, 0.5, 0.4336], ["N", 0.6667, 0.8333, 0.4336], ["N", 0.5, 0.0, 0.4336], ["N", 0.6667, 0.3333, 0.4336], ["N", 0.8333, 0.6667, 0.4336], ["N", 0.8333, 0.1667, 0.4336], ["Ga", 0.0, 0.5, 0.3903], ["Ga", 0.1667, 0.8333, 0.3903], ["Ga", 0.0, 0.0, 0.3903], ["Ga", 0.1667, 0.3333, 0.3903], ["Ga", 0.3333, 0.6667, 0.3903], ["Ga", 0.3333, 0.1667, 0.3903], ["Ga", 0.5, 0.5, 0.3903], ["Ga", 0.6667, 0.8333, 0.3903], ["Ga", 0.5, 0.0, 0.3903], ["Ga", 0.6667, 0.3333, 0.3903], ["Ga", 0.8333, 0.6667, 0.3903], ["Ga", 0.8333, 0.1667, 0.3903], ["N", 0.1667, 0.6667, 0.3762], ["N", 0.3333, 1.0, 0.3762], ["N", 0.1667, 0.1667, 0.3762], ["N", 0.3333, 0.5, 0.3762], ["N", 0.5, 0.8333, 0.3762], ["N", 0.5, 0.3333, 0.3762], ["N", 0.6667, 0.6667, 0.3762], ["N", 0.8333, 1.0, 0.3762], ["N", 0.6667, 0.1667, 0.3762], ["N", 0.8333, 0.5, 0.3762], ["N", 0.0, 0.8333, 0.3762], ["N", 1.0, 0.3333, 0.3762], ["H", 0.3333, 1.0, 0.3537], ["H", 0.1667, 0.1667, 0.3537], ["H", 0.3333, 0.5, 0.3537], ["H", 0.5, 0.8333, 0.3537], ["H", 0.6667, 0.6667, 0.3537], ["H", 0.6667, 0.1667, 0.3537], ["H", 0.8333, 0.5, 0.3537], ["H", 0.0, 0.8333, 0.3537], ["H", 1.0, 0.3333, 0.3537], ["Ga", 0.9896, 0.5024, 0.9989], ["Ga", 0.154, 0.8345, 0.0029], ["Ga", 0.9905, 0.003, 0.9981], ["Ga", 0.158, 0.3406, 0.9994], ["Ga", 0.3235, 0.673, 0.0019], ["Ga", 0.3267, 0.177, 0.9996], ["Ga", 0.4927, 0.5061, 0.0011], ["Ga", 0.6642, 0.8396, 0.0009], ["Ga", 0.4928, 0.0061, 0.0004], ["Ga", 0.6595, 0.3399, 0.0001], ["Ga", 0.8245, 0.6688, 0.9987], ["Ga", 0.8266, 0.1702, 0.0015], ["N", 0.1554, 0.6678, 0.015], ["N", 0.3255, 0.0065, 0.0134], ["N", 0.1583, 0.1712, 0.0131], ["N", 0.3243, 0.505, 0.0146], ["N", 0.4944, 0.84, 0.0138], ["N", 0.493, 0.339, 0.0146], ["N", 0.6596, 0.6692, 0.0147], ["N", 0.8285, 0.0051, 0.0152], ["N", 0.6586, 0.1708, 0.0136], ["N", 0.8268, 0.504, 0.0141], ["N", 0.9895, 0.8375, 0.0143], ["N", 0.9933, 0.3393, 0.0144], ["Ga", 0.1646, 0.6658, 0.0578], ["Ga", 0.3327, 0.0014, 0.0573], ["Ga", 0.1651, 0.1668, 0.0567], ["Ga", 0.3321, 0.5, 0.0576], ["Ga", 0.5, 0.8343, 0.0574], ["Ga", 0.4993, 0.3341, 0.0575], ["Ga", 0.6663, 0.6667, 0.0574], ["Ga", 0.8334, 0.0005, 0.0576], ["Ga", 0.6659, 0.1673, 0.0573], ["Ga", 0.8331, 0.5009, 0.057], ["Ga", 0.9975, 0.8338, 0.0573], ["Ga", 0.9998, 0.3346, 0.0573], ["N", 0.0, 0.5, 0.0715], ["N", 0.1667, 0.8333, 0.0715], ["N", 0.0, 0.0, 0.0715], ["N", 0.1667, 0.3333, 0.0715], ["N", 0.3333, 0.6667, 0.0715], ["N", 0.3333, 0.1667, 0.0715], ["N", 0.5, 0.5, 0.0715], ["N", 0.6667, 0.8333, 0.0715], ["N", 0.5, 0.0, 0.0715], ["N", 0.6667, 0.3333, 0.0715], ["N", 0.8333, 0.6667, 0.0715], ["N", 0.8333, 0.1667, 0.0715], ["Ga", 0.0, 0.5, 0.1147], ["Ga", 0.1667, 0.8333, 0.1147], ["Ga", 0.0, 0.0, 0.1147], ["Ga", 0.1667, 0.3333, 0.1147], ["Ga", 0.3333, 0.6667, 0.1147], ["Ga", 0.3333, 0.1667, 0.1147], ["Ga", 0.5, 0.5, 0.1147], ["Ga", 0.6667, 0.8333, 0.1147], ["Ga", 0.5, 0.0, 0.1147], ["Ga", 0.6667, 0.3333, 0.1147], ["Ga", 0.8333, 0.6667, 0.1147], ["Ga", 0.8333, 0.1667, 0.1147], ["N", 0.1667, 0.6667, 0.1289], ["N", 0.3333, 1.0, 0.1289], ["N", 0.1667, 0.1667, 0.1289], ["N", 0.3333, 0.5, 0.1289], ["N", 0.5, 0.8333, 0.1289], ["N", 0.5, 0.3333, 0.1289], ["N", 0.6667, 0.6667, 0.1289], ["N", 0.8333, 1.0, 0.1289], ["N", 0.6667, 0.1667, 0.1289], ["N", 0.8333, 0.5, 0.1289], ["N", 0.0, 0.8333, 0.1289], ["N", 1.0, 0.3333, 0.1289], ["Ga", 0.1667, 0.6667, 0.1721], ["Ga", 0.3333, 1.0, 0.1721], ["Ga", 0.1667, 0.1667, 0.1721], ["Ga", 0.3333, 0.5, 0.1721], ["Ga", 0.5, 0.8333, 0.1721], ["Ga", 0.5, 0.3333, 0.1721], ["Ga", 0.6667, 0.6667, 0.1721], ["Ga", 0.8333, 1.0, 0.1721], ["Ga", 0.6667, 0.1667, 0.1721], ["Ga", 0.8333, 0.5, 0.1721], ["Ga", 0.0, 0.8333, 0.1721], ["Ga", 1.0, 0.3333, 0.1721], ["N", 0.0, 0.5, 0.1863], ["N", 0.1667, 0.8333, 0.1863], ["N", 0.0, 0.0, 0.1863], ["N", 0.1667, 0.3333, 0.1863], ["N", 0.3333, 0.6667, 0.1863], ["N", 0.3333, 0.1667, 0.1863], ["N", 0.5, 0.5, 0.1863], ["N", 0.6667, 0.8333, 0.1863], ["N", 0.5, 0.0, 0.1863], ["N", 0.6667, 0.3333, 0.1863], ["N", 0.8333, 0.6667, 0.1863], ["N", 0.8333, 0.1667, 0.1863], ["Ga", 0.0, 0.5, 0.2295], ["Ga", 0.1667, 0.8333, 0.2295], ["Ga", 0.0, 0.0, 0.2295], ["Ga", 0.1667, 0.3333, 0.2295], ["Ga", 0.3333, 0.6667, 0.2295], ["Ga", 0.3333, 0.1667, 0.2295], ["Ga", 0.5, 0.5, 0.2295], ["Ga", 0.6667, 0.8333, 0.2295], ["Ga", 0.5, 0.0, 0.2295], ["Ga", 0.6667, 0.3333, 0.2295], ["Ga", 0.8333, 0.6667, 0.2295], ["Ga", 0.8333, 0.1667, 0.2295], ["N", 0.1667, 0.6667, 0.2436], ["N", 0.3333, 1.0, 0.2436], ["N", 0.1667, 0.1667, 0.2436], ["N", 0.3333, 0.5, 0.2436], ["N", 0.5, 0.8333, 0.2436], ["N", 0.5, 0.3333, 0.2436], ["N", 0.6667, 0.6667, 0.2436], ["N", 0.8333, 1.0, 0.2436], ["N", 0.6667, 0.1667, 0.2436], ["N", 0.8333, 0.5, 0.2436], ["N", 0.0, 0.8333, 0.2436], ["N", 1.0, 0.3333, 0.2436], ["H", 0.3333, 1.0, 0.2662], ["H", 0.1667, 0.1667, 0.2662], ["H", 0.3333, 0.5, 0.2662], ["H", 0.5, 0.8333, 0.2662], ["H", 0.6667, 0.6667, 0.2662], ["H", 0.6667, 0.1667, 0.2662], ["H", 0.8333, 0.5, 0.2662], ["H", 0.0, 0.8333, 0.2662], ["H", 1.0, 0.3333, 0.2662], ["Lu", 0.08, 0.9074, 0.7508], ["O", 0.5273, 0.4764, 0.6609], ["O", 0.8653, 0.9005, 0.8064], ["O", 0.3707, 0.3413, 0.7096], ["O", 0.8859, 0.6358, 0.8927], ["Lu", 0.5597, 0.9852, 0.7495], ["Lu", 0.8144, 0.4947, 0.931], ["O", 0.4628, 0.0205, 0.957], ["O", 0.8549, 0.161, 0.789], ["O", 0.8412, 0.2164, 0.8448], ["N", 0.3326, 0.5215, 0.9087], ["O", 0.2126, 0.0359, 0.8506], ["Ta", 0.1352, 0.0471, 0.8896], ["O", 0.177, 0.9354, 0.7946], ["O", 0.1975, 0.0207, 0.711], ["Ta", 0.3195, 0.3601, 0.9337], ["Ta", 0.2388, 0.7113, 0.7368], ["O", 0.6358, 0.6151, 0.8417], ["O", 0.6887, 0.2876, 0.9037], ["O", 0.1282, 0.1457, 0.7983], ["O", 0.1453, 0.8295, 0.9615], ["O", 0.5313, 0.1789, 0.7097], ["Ta", 0.9788, 0.1709, 0.9393], ["Ta", 0.0638, 0.9787, 0.8196], ["N", 0.7265, 0.4081, 0.7824], ["Lu", 0.8498, 0.9984, 0.6856], ["O", 0.6735, 0.48, 0.7133], ["O", 0.8948, 0.7212, 0.7672], ["O", 0.7004, 0.9161, 0.8465], ["N", 0.5073, 0.9721, 0.6626], ["O", 0.4929, 0.0917, 0.7793], ["Lu", 0.5052, 0.2227, 0.9284], ["Ta", 0.364, 0.7945, 0.8679], ["Lu", 0.0279, 0.8139, 0.684], ["O", 0.3126, 0.6985, 0.9612], ["Lu", 0.8916, 0.3642, 0.8043], ["O", 0.9808, 0.5067, 0.9572], ["Ta", 0.5322, 0.2794, 0.7835], ["N", 0.1574, 0.2137, 0.9062], ["N", 0.4887, 0.9848, 0.86], ["Lu", 0.4874, 0.699, 0.9379], ["N", 0.2167, 0.8636, 0.6612], ["Lu", 0.1618, 0.4499, 0.6843], ["N", 0.9679, 0.0064, 0.9557], ["N", 0.9996, 0.0818, 0.8503], ["Lu", 0.7929, 0.7895, 0.867], ["N", 0.6755, 0.8373, 0.9598], ["O", 0.1094, 0.3965, 0.8237], ["Lu", 0.555, 0.721, 0.8106], ["Lu", 0.7972, 0.2871, 0.6844], ["Lu", 0.4362, 0.5221, 0.7459], ["N", 0.3611, 0.1689, 0.6639], ["Lu", 0.7888, 0.6148, 0.8065], ["O", 0.8403, 0.1539, 0.6602], ["Lu", 0.366, 0.0087, 0.8228], ["O", 0.453, 0.5134, 0.9607], ["O", 0.8562, 0.8176, 0.7096], ["N", 0.8201, 0.6732, 0.957], ["O", 0.9911, 0.4542, 0.6634], ["N", 0.1453, 0.3464, 0.9559], ["Lu", 0.7612, 0.8254, 0.7526], ["O", 0.2049, 0.3182, 0.6578], ["Lu", 0.8798, 0.5317, 0.7434], ["Ta", 0.1888, 0.1647, 0.6847], ["Lu", 0.9405, 0.1879, 0.7449], ["O", 0.4643, 0.2414, 0.8215], ["Ta", 0.2955, 0.896, 0.9373], ["O", 0.6488, 0.3521, 0.96], ["Ta", 0.4921, 0.7958, 0.6826], ["O", 0.4663, 0.3777, 0.9064], ["O", 0.9543, 0.9068, 0.9009], ["N", 0.2064, 0.7541, 0.8441], ["Ta", 0.8063, 0.8133, 0.9371], ["O", 0.8567, 0.669, 0.6592], ["N", 0.0786, 0.7205, 0.7249], ["O", 0.9638, 0.0098, 0.7511], ["O", 0.8892, 0.3487, 0.7266], ["O", 0.8939, 0.1725, 0.9018], ["N", 0.0392, 0.0155, 0.6627], ["O", 0.625, 0.6314, 0.7774], ["O", 0.0574, 0.5078, 0.887], ["Ta", 0.0054, 0.6317, 0.863], ["N", 0.6654, 0.8258, 0.6629], ["Ta", 0.5202, 0.3293, 0.6893], ["O", 0.3255, 0.3835, 0.8558], ["Lu", 0.2051, 0.6096, 0.8065], ["O", 0.6621, 0.3313, 0.66], ["N", 0.6412, 0.7055, 0.9035], ["Lu", 0.2822, 0.3483, 0.8106], ["O", 0.3409, 0.2257, 0.9587], ["O", 0.9609, 0.7835, 0.8409], ["N", 0.3419, 0.6446, 0.6638], ["O", 0.4102, 0.342, 0.771], ["O", 0.7479, 0.037, 0.7239], ["Lu", 0.7014, 0.1363, 0.8804], ["Lu", 0.0699, 0.3114, 0.8687], ["O", 0.6218, 0.8815, 0.7785], ["Ta", 0.4654, 0.5456, 0.8771], ["N", 0.3944, 0.8649, 0.7153], ["Lu", 0.1532, 0.5394, 0.9314], ["O", 0.3571, 0.5536, 0.79], ["O", 0.0391, 0.5314, 0.7757], ["N", 0.4208, 0.6689, 0.8525], ["O", 0.555, 0.7094, 0.7172], ["N", 0.8919, 0.512, 0.8352], ["N", 0.2722, 0.0164, 0.9115], ["O", 0.0719, 0.2241, 0.7069], ["Lu", 0.6881, 0.6537, 0.6844], ["O", 0.842, 0.1839, 0.9611], ["Ta", 0.8477, 0.0573, 0.825], ["Ta", 0.3691, 0.9954, 0.6834], ["O", 0.3135, 0.7678, 0.9099], ["O", 0.2489, 0.5466, 0.7279], ["O", 0.3122, 0.7844, 0.7742]]}, "structure_after_r2scan": {"lattice_angstrom": [[9.567, 5.524, 0.0], [-9.567, 5.524, 0.0], [0.0, 0.0, 45.267]], "sites_fractional": [["Ga", 0.0021, 0.4915, 0.622], ["Ga", 0.1799, 0.8328, 0.6198], ["Ga", 0.011, 0.9993, 0.6205], ["Ga", 0.1763, 0.3286, 0.618], ["Ga", 0.3376, 0.6608, 0.6216], ["Ga", 0.3435, 0.1635, 0.6206], ["Ga", 0.5066, 0.4942, 0.6198], ["Ga", 0.6718, 0.8305, 0.6206], ["Ga", 0.5091, 0.995, 0.6206], ["Ga", 0.6716, 0.3312, 0.6191], ["Ga", 0.8429, 0.6644, 0.618], ["Ga", 0.8421, 0.1628, 0.6193], ["N", 0.1697, 0.6597, 0.607], ["N", 0.3451, 0.0001, 0.6052], ["N", 0.1766, 0.1626, 0.6052], ["N", 0.342, 0.4982, 0.6058], ["N", 0.5038, 0.8275, 0.6057], ["N", 0.5052, 0.3295, 0.6051], ["N", 0.6725, 0.6637, 0.6061], ["N", 0.8409, 0.9951, 0.606], ["N", 0.6741, 0.1641, 0.6062], ["N", 0.8396, 0.4955, 0.6056], ["N", 0.011, 0.8334, 0.6057], ["N", 0.0084, 0.3296, 0.6056], ["Ga", 0.1668, 0.6653, 0.5634], ["Ga", 0.3351, 0.0005, 0.5626], ["Ga", 0.1679, 0.1658, 0.5624], ["Ga", 0.3349, 0.5007, 0.5627], ["Ga", 0.5001, 0.8325, 0.5629], ["Ga", 0.5001, 0.3326, 0.5623], ["Ga", 0.667, 0.6665, 0.5628], ["Ga", 0.8342, 0.9991, 0.5628], ["Ga", 0.667, 0.1658, 0.5628], ["Ga", 0.8345, 0.4992, 0.5625], ["Ga", 0.002, 0.8342, 0.5626], ["Ga", 0.0009, 0.3333, 0.5626], ["N", 0.0, 0.5, 0.5483], ["N", 0.1667, 0.8333, 0.5483], ["N", 0.0, 0.0, 0.5483], ["N", 0.1667, 0.3333, 0.5483], ["N", 0.3333, 0.6667, 0.5483], ["N", 0.3333, 0.1667, 0.5483], ["N", 0.5, 0.5, 0.5483], ["N", 0.6667, 0.8333, 0.5483], ["N", 0.5, 0.0, 0.5483], ["N", 0.6667, 0.3333, 0.5483], ["N", 0.8333, 0.6667, 0.5483], ["N", 0.8333, 0.1667, 0.5483], ["Ga", 0.0, 0.5, 0.5051], ["Ga", 0.1667, 0.8333, 0.5051], ["Ga", 0.0, 0.0, 0.5051], ["Ga", 0.1667, 0.3333, 0.5051], ["Ga", 0.3333, 0.6667, 0.5051], ["Ga", 0.3333, 0.1667, 0.5051], ["Ga", 0.5, 0.5, 0.5051], ["Ga", 0.6667, 0.8333, 0.5051], ["Ga", 0.5, 0.0, 0.5051], ["Ga", 0.6667, 0.3333, 0.5051], ["Ga", 0.8333, 0.6667, 0.5051], ["Ga", 0.8333, 0.1667, 0.5051], ["N", 0.1667, 0.6667, 0.4909], ["N", 0.3333, 1.0, 0.4909], ["N", 0.1667, 0.1667, 0.4909], ["N", 0.3333, 0.5, 0.4909], ["N", 0.5, 0.8333, 0.4909], ["N", 0.5, 0.3333, 0.4909], ["N", 0.6667, 0.6667, 0.4909], ["N", 0.8333, 1.0, 0.4909], ["N", 0.6667, 0.1667, 0.4909], ["N", 0.8333, 0.5, 0.4909], ["N", 0.0, 0.8333, 0.4909], ["N", 1.0, 0.3333, 0.4909], ["Ga", 0.1667, 0.6667, 0.4477], ["Ga", 0.3333, 1.0, 0.4477], ["Ga", 0.1667, 0.1667, 0.4477], ["Ga", 0.3333, 0.5, 0.4477], ["Ga", 0.5, 0.8333, 0.4477], ["Ga", 0.5, 0.3333, 0.4477], ["Ga", 0.6667, 0.6667, 0.4477], ["Ga", 0.8333, 1.0, 0.4477], ["Ga", 0.6667, 0.1667, 0.4477], ["Ga", 0.8333, 0.5, 0.4477], ["Ga", 0.0, 0.8333, 0.4477], ["Ga", 1.0, 0.3333, 0.4477], ["N", 0.0, 0.5, 0.4336], ["N", 0.1667, 0.8333, 0.4336], ["N", 0.0, 0.0, 0.4336], ["N", 0.1667, 0.3333, 0.4336], ["N", 0.3333, 0.6667, 0.4336], ["N", 0.3333, 0.1667, 0.4336], ["N", 0.5, 0.5, 0.4336], ["N", 0.6667, 0.8333, 0.4336], ["N", 0.5, 0.0, 0.4336], ["N", 0.6667, 0.3333, 0.4336], ["N", 0.8333, 0.6667, 0.4336], ["N", 0.8333, 0.1667, 0.4336], ["Ga", 0.0, 0.5, 0.3903], ["Ga", 0.1667, 0.8333, 0.3903], ["Ga", 0.0, 0.0, 0.3903], ["Ga", 0.1667, 0.3333, 0.3903], ["Ga", 0.3333, 0.6667, 0.3903], ["Ga", 0.3333, 0.1667, 0.3903], ["Ga", 0.5, 0.5, 0.3903], ["Ga", 0.6667, 0.8333, 0.3903], ["Ga", 0.5, 0.0, 0.3903], ["Ga", 0.6667, 0.3333, 0.3903], ["Ga", 0.8333, 0.6667, 0.3903], ["Ga", 0.8333, 0.1667, 0.3903], ["N", 0.1667, 0.6667, 0.3762], ["N", 0.3333, 1.0, 0.3762], ["N", 0.1667, 0.1667, 0.3762], ["N", 0.3333, 0.5, 0.3762], ["N", 0.5, 0.8333, 0.3762], ["N", 0.5, 0.3333, 0.3762], ["N", 0.6667, 0.6667, 0.3762], ["N", 0.8333, 1.0, 0.3762], ["N", 0.6667, 0.1667, 0.3762], ["N", 0.8333, 0.5, 0.3762], ["N", 0.0, 0.8333, 0.3762], ["N", 1.0, 0.3333, 0.3762], ["H", 0.3333, 1.0, 0.3537], ["H", 0.1667, 0.1667, 0.3537], ["H", 0.3333, 0.5, 0.3537], ["H", 0.5, 0.8333, 0.3537], ["H", 0.6667, 0.6667, 0.3537], ["H", 0.6667, 0.1667, 0.3537], ["H", 0.8333, 0.5, 0.3537], ["H", 0.0, 0.8333, 0.3537], ["H", 1.0, 0.3333, 0.3537], ["Ga", 0.9905, 0.5013, 0.999], ["Ga", 0.154, 0.8337, 0.0028], ["Ga", 0.9906, 0.0013, 0.9979], ["Ga", 0.1578, 0.3385, 0.9985], ["Ga", 0.324, 0.6717, 0.0015], ["Ga", 0.327, 0.1762, 0.9992], ["Ga", 0.4919, 0.5042, 0.0008], ["Ga", 0.665, 0.838, 0.0003], ["Ga", 0.493, 0.0048, 0.9999], ["Ga", 0.659, 0.3377, 1.0], ["Ga", 0.8236, 0.6668, 0.9985], ["Ga", 0.8273, 0.169, 0.0012], ["N", 0.1563, 0.6675, 0.0149], ["N", 0.326, 0.0056, 0.0132], ["N", 0.1585, 0.17, 0.0129], ["N", 0.3238, 0.5035, 0.0143], ["N", 0.4949, 0.839, 0.0135], ["N", 0.4932, 0.3379, 0.0144], ["N", 0.6591, 0.6676, 0.0146], ["N", 0.8286, 0.0038, 0.0151], ["N", 0.6589, 0.1691, 0.0135], ["N", 0.8269, 0.5023, 0.0139], ["N", 0.9891, 0.8357, 0.0142], ["N", 0.9938, 0.3381, 0.0143], ["Ga", 0.1647, 0.6658, 0.0577], ["Ga", 0.3328, 0.0015, 0.0571], ["Ga", 0.165, 0.1669, 0.0565], ["Ga", 0.3317, 0.4997, 0.0573], ["Ga", 0.5001, 0.8343, 0.0572], ["Ga", 0.4993, 0.3341, 0.0574], ["Ga", 0.6662, 0.6666, 0.0572], ["Ga", 0.8334, 0.0003, 0.0574], ["Ga", 0.6659, 0.167, 0.0571], ["Ga", 0.833, 0.5008, 0.0569], ["Ga", 0.9973, 0.8337, 0.0572], ["Ga", 1.0, 0.3344, 0.0572], ["N", 0.0, 0.5, 0.0715], ["N", 0.1667, 0.8333, 0.0715], ["N", 0.0, 0.0, 0.0715], ["N", 0.1667, 0.3333, 0.0715], ["N", 0.3333, 0.6667, 0.0715], ["N", 0.3333, 0.1667, 0.0715], ["N", 0.5, 0.5, 0.0715], ["N", 0.6667, 0.8333, 0.0715], ["N", 0.5, 0.0, 0.0715], ["N", 0.6667, 0.3333, 0.0715], ["N", 0.8333, 0.6667, 0.0715], ["N", 0.8333, 0.1667, 0.0715], ["Ga", 0.0, 0.5, 0.1147], ["Ga", 0.1667, 0.8333, 0.1147], ["Ga", 0.0, 0.0, 0.1147], ["Ga", 0.1667, 0.3333, 0.1147], ["Ga", 0.3333, 0.6667, 0.1147], ["Ga", 0.3333, 0.1667, 0.1147], ["Ga", 0.5, 0.5, 0.1147], ["Ga", 0.6667, 0.8333, 0.1147], ["Ga", 0.5, 0.0, 0.1147], ["Ga", 0.6667, 0.3333, 0.1147], ["Ga", 0.8333, 0.6667, 0.1147], ["Ga", 0.8333, 0.1667, 0.1147], ["N", 0.1667, 0.6667, 0.1289], ["N", 0.3333, 1.0, 0.1289], ["N", 0.1667, 0.1667, 0.1289], ["N", 0.3333, 0.5, 0.1289], ["N", 0.5, 0.8333, 0.1289], ["N", 0.5, 0.3333, 0.1289], ["N", 0.6667, 0.6667, 0.1289], ["N", 0.8333, 1.0, 0.1289], ["N", 0.6667, 0.1667, 0.1289], ["N", 0.8333, 0.5, 0.1289], ["N", 0.0, 0.8333, 0.1289], ["N", 1.0, 0.3333, 0.1289], ["Ga", 0.1667, 0.6667, 0.1721], ["Ga", 0.3333, 1.0, 0.1721], ["Ga", 0.1667, 0.1667, 0.1721], ["Ga", 0.3333, 0.5, 0.1721], ["Ga", 0.5, 0.8333, 0.1721], ["Ga", 0.5, 0.3333, 0.1721], ["Ga", 0.6667, 0.6667, 0.1721], ["Ga", 0.8333, 1.0, 0.1721], ["Ga", 0.6667, 0.1667, 0.1721], ["Ga", 0.8333, 0.5, 0.1721], ["Ga", 0.0, 0.8333, 0.1721], ["Ga", 1.0, 0.3333, 0.1721], ["N", 0.0, 0.5, 0.1863], ["N", 0.1667, 0.8333, 0.1863], ["N", 0.0, 0.0, 0.1863], ["N", 0.1667, 0.3333, 0.1863], ["N", 0.3333, 0.6667, 0.1863], ["N", 0.3333, 0.1667, 0.1863], ["N", 0.5, 0.5, 0.1863], ["N", 0.6667, 0.8333, 0.1863], ["N", 0.5, 0.0, 0.1863], ["N", 0.6667, 0.3333, 0.1863], ["N", 0.8333, 0.6667, 0.1863], ["N", 0.8333, 0.1667, 0.1863], ["Ga", 0.0, 0.5, 0.2295], ["Ga", 0.1667, 0.8333, 0.2295], ["Ga", 0.0, 0.0, 0.2295], ["Ga", 0.1667, 0.3333, 0.2295], ["Ga", 0.3333, 0.6667, 0.2295], ["Ga", 0.3333, 0.1667, 0.2295], ["Ga", 0.5, 0.5, 0.2295], ["Ga", 0.6667, 0.8333, 0.2295], ["Ga", 0.5, 0.0, 0.2295], ["Ga", 0.6667, 0.3333, 0.2295], ["Ga", 0.8333, 0.6667, 0.2295], ["Ga", 0.8333, 0.1667, 0.2295], ["N", 0.1667, 0.6667, 0.2436], ["N", 0.3333, 1.0, 0.2436], ["N", 0.1667, 0.1667, 0.2436], ["N", 0.3333, 0.5, 0.2436], ["N", 0.5, 0.8333, 0.2436], ["N", 0.5, 0.3333, 0.2436], ["N", 0.6667, 0.6667, 0.2436], ["N", 0.8333, 1.0, 0.2436], ["N", 0.6667, 0.1667, 0.2436], ["N", 0.8333, 0.5, 0.2436], ["N", 0.0, 0.8333, 0.2436], ["N", 1.0, 0.3333, 0.2436], ["H", 0.3333, 1.0, 0.2662], ["H", 0.1667, 0.1667, 0.2662], ["H", 0.3333, 0.5, 0.2662], ["H", 0.5, 0.8333, 0.2662], ["H", 0.6667, 0.6667, 0.2662], ["H", 0.6667, 0.1667, 0.2662], ["H", 0.8333, 0.5, 0.2662], ["H", 0.0, 0.8333, 0.2662], ["H", 1.0, 0.3333, 0.2662], ["Lu", 0.0724, 0.9109, 0.7501], ["O", 0.5338, 0.4763, 0.6604], ["O", 0.8578, 0.8867, 0.8063], ["O", 0.3771, 0.3442, 0.7094], ["O", 0.8966, 0.6292, 0.8951], ["Lu", 0.5724, 0.0001, 0.7483], ["Lu", 0.8145, 0.4844, 0.9317], ["O", 0.4623, 0.0143, 0.9566], ["O", 0.8338, 0.158, 0.787], ["O", 0.8523, 0.216, 0.8442], ["N", 0.3367, 0.52, 0.9078], ["O", 0.214, 0.0314, 0.8506], ["Ta", 0.1335, 0.0424, 0.8897], ["O", 0.1794, 0.9618, 0.7929], ["O", 0.1992, 0.024, 0.7113], ["Ta", 0.3232, 0.3569, 0.9325], ["Ta", 0.2454, 0.7193, 0.7379], ["O", 0.6388, 0.6248, 0.8414], ["O", 0.6859, 0.2749, 0.9028], ["O", 0.0753, 0.1372, 0.8007], ["O", 0.1427, 0.8257, 0.9616], ["O", 0.5434, 0.1842, 0.7101], ["Ta", 0.9799, 0.1647, 0.9388], ["Ta", 0.0561, 0.966, 0.8221], ["N", 0.72, 0.4038, 0.7817], ["Lu", 0.8558, 0.0001, 0.6871], ["O", 0.6778, 0.4833, 0.7131], ["O", 0.8945, 0.7187, 0.7675], ["O", 0.7047, 0.9285, 0.8416], ["N", 0.5129, 0.977, 0.6632], ["O", 0.4898, 0.09, 0.7783], ["Lu", 0.5035, 0.2132, 0.9277], ["Ta", 0.3564, 0.7898, 0.8676], ["Lu", 0.0317, 0.8148, 0.6838], ["O", 0.3144, 0.6948, 0.9606], ["Lu", 0.877, 0.3601, 0.8056], ["O", 0.9838, 0.5031, 0.9574], ["Ta", 0.5245, 0.2759, 0.7823], ["N", 0.1583, 0.211, 0.9058], ["N", 0.4828, 0.9778, 0.8587], ["Lu", 0.4907, 0.6946, 0.9376], ["N", 0.2211, 0.8661, 0.6607], ["Lu", 0.146, 0.4462, 0.6863], ["N", 0.9688, 0.0006, 0.9556], ["N", 0.9936, 0.0623, 0.853], ["Lu", 0.7933, 0.8106, 0.8656], ["N", 0.6788, 0.8351, 0.9591], ["O", 0.1073, 0.3897, 0.824], ["Lu", 0.5519, 0.7222, 0.8095], ["Lu", 0.7757, 0.256, 0.687], ["Lu", 0.4306, 0.5175, 0.7454], ["N", 0.364, 0.1697, 0.6642], ["Lu", 0.7829, 0.6114, 0.8072], ["O", 0.846, 0.1512, 0.6599], ["Lu", 0.363, 0.0036, 0.8213], ["O", 0.4542, 0.5097, 0.9604], ["O", 0.8608, 0.8129, 0.7097], ["N", 0.8177, 0.6643, 0.9567], ["O", 0.9882, 0.4522, 0.6621], ["N", 0.1452, 0.3406, 0.9553], ["Lu", 0.754, 0.8077, 0.7522], ["O", 0.2041, 0.3228, 0.6586], ["Lu", 0.8848, 0.5315, 0.7431], ["Ta", 0.1941, 0.1699, 0.6846], ["Lu", 0.9459, 0.1992, 0.7452], ["O", 0.4591, 0.237, 0.8204], ["Ta", 0.2924, 0.8901, 0.9374], ["O", 0.6478, 0.3416, 0.9598], ["Ta", 0.494, 0.7957, 0.683], ["O", 0.4671, 0.3691, 0.9063], ["O", 0.954, 0.8983, 0.9014], ["N", 0.201, 0.7489, 0.843], ["Ta", 0.8073, 0.8058, 0.9366], ["O", 0.8605, 0.6754, 0.6583], ["N", 0.0846, 0.7246, 0.7256], ["O", 0.9459, 0.0071, 0.7481], ["O", 0.9161, 0.367, 0.7224], ["O", 0.8922, 0.1645, 0.9016], ["N", 0.0425, 0.0191, 0.6631], ["O", 0.6171, 0.6196, 0.7777], ["O", 0.0598, 0.4987, 0.8861], ["Ta", 0.0026, 0.6227, 0.8637], ["N", 0.6677, 0.8287, 0.6632], ["Ta", 0.5276, 0.3333, 0.6891], ["O", 0.3327, 0.3857, 0.854], ["Lu", 0.1977, 0.6004, 0.8065], ["O", 0.6648, 0.3273, 0.6602], ["N", 0.6456, 0.709, 0.9025], ["Lu", 0.2698, 0.3372, 0.8097], ["O", 0.3419, 0.2227, 0.9584], ["O", 0.9583, 0.7795, 0.8419], ["N", 0.3425, 0.6483, 0.6643], ["O", 0.3931, 0.3299, 0.7703], ["O", 0.7546, 0.0749, 0.7199], ["Lu", 0.7026, 0.1279, 0.8784], ["Lu", 0.0706, 0.3084, 0.8692], ["O", 0.6147, 0.871, 0.774], ["Ta", 0.4679, 0.5494, 0.8752], ["N", 0.4014, 0.8695, 0.7162], ["Lu", 0.1558, 0.5345, 0.9312], ["O", 0.3506, 0.5465, 0.79], ["O", 0.0268, 0.5144, 0.7765], ["N", 0.4205, 0.6703, 0.8518], ["O", 0.561, 0.7075, 0.7172], ["N", 0.8812, 0.5081, 0.8361], ["N", 0.2726, 0.0124, 0.9113], ["O", 0.0806, 0.2283, 0.7083], ["Lu", 0.6908, 0.6554, 0.6838], ["O", 0.8444, 0.1782, 0.9609], ["Ta", 0.8648, 0.0668, 0.8213], ["Ta", 0.3699, 0.9955, 0.6834], ["O", 0.2988, 0.7592, 0.9092], ["O", 0.2531, 0.5532, 0.7287], ["O", 0.3013, 0.7832, 0.7767]]}, "definitions": "The barrier for holes is the channel's valence edge less the insulator's, and that for electrons is the insulator's conduction edge less the channel's. By our own rule, the glass's valence edge passes over one filled level for every 20 anions, which in oxides usually puts it 0.2 to 0.7 eV under the highest, and with nitrogen can put it further. Its conduction edge passes over up to as many empty levels that are spread over fewer than ten atoms.", "run_times": ["r²SCAN and HSE06 on the channel's crystal (4 atoms): 11 s on 16 vCPUs (Intel Xeon).", "melt, quench and vibrations of the glass with PET-MAD, 6 runs (106 atoms): 2,332 to 2,651 s each on 4 vCPUs (AMD EPYC).", "r²SCAN relaxation of the glass in the DFT code, 6 runs (106 atoms): 667 to 1,831 s each on 16 vCPUs (AMD EPYC, Intel Xeon).", "levels of the glass in the DFT code, once with HSE06 and twice with dielectric-dependent PBE0, 6 runs (106 atoms): 679 to 991 s each on 16 vCPUs (Intel Xeon).", "melt and quench of the insulator on the channel with PET-MAD, 10 runs (282 atoms): 724 to 1,543 s each on 16 vCPUs (AMD EPYC, Intel Xeon).", "r²SCAN relaxation of the stack in the DFT code, 10 runs (372 atoms): 419 to 1,287 s each on 16 vCPUs (Intel Xeon)."]}